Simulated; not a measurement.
{"subject": "a clean grain boundary", "material": "Ir (fcc)", "boundary": "Σ61 (650)[001] symmetric tilt boundary", "method": "Plane-wave PAW DFT in our DFT code, at 0 K, without vibrations or spin–orbit coupling. The cell is a periodic bicrystal of 194 atoms, with two equivalent boundaries about 12 Å apart. r²SCAN relaxed its atoms (to 0.01 eV/Å, from a shaken start in place of the program's test for saddles) and its third vector, with the other two held at r²SCAN's bulk lattice. The boundary's energy is the bicrystal's excess over the perfect crystal, on the same k-points in the plane. The work of separation is the energy to part one boundary into two faces in the same repeat, so it has no plastic work and no larger reconstruction. The faces are as the cut leaves them, and may keep part of the boundary. r²SCAN relaxed the faces on a coarser mesh, and their energy is on the bicrystal's. The values in PBEsol and RPBE are single points on r²SCAN's structures, scaled evenly to each method's own bulk volume. The bicrystal's mesh has 30 k-points, a Gaussian smearing of 0.15 eV is extrapolated to none, and the smooth cutoff's middle is 570 eV in r²SCAN, 450 eV in PBEsol and 450 eV in RPBE. The search for lower electronic states was on for these energies.", "search": "Potentials only proposed the structures. 6,472 trials, many with annealing, varied the grains' slide and the boundary's number of atoms, in repeats of up to 2 coincidence cells. Most ran on the learned potential NEP89, and the learned potential PET-MAD ranked the best. The first two searches, which were independent, ended on the same energy. r²SCAN relaxed 8 candidates, and this is the lowest that ended soundly, or the simplest within 0.003 J/m² plus 0.7% of it. The cut is the weakest that the potential found among 138 flat and wavy ones, with the two weakest compared in r²SCAN.", "lab_check": "This sort missed its lab check, of clean boundaries in metals. The median of three of our higher-energy boundaries stood for a polycrystal. The energies were measured hot, and ours are at 0 K. Works of separation are unchecked.", "our_tests": "These are of samples from all our crystals. Of 62 boundaries searched again, about three times as long and from other seeds, 4 fell by 3 to 5% in energy and no other by over 1%. In 30, grains 1.7 times as thick changed the energy by 1.3% on average (at most 6.5%), and the excess volume by 0.03 Å (10% of its mean). Relaxing 13 again, with no symmetry and the program's own tolerances and test for saddles, left 12 within 0.5%, while one grain of the other transformed. On six, VASP's r²SCAN was within 3% of our DFT code's in the work of separation, and in the energy within 4%, or 0.003 J/m² for a twin of 0.02.", "doubts": ["Some of these results are doubtful; see the notes after them."], "geometry": {"relation": "The upper grain is the lower one turned by 180° about the boundary's normal.", "disorientation_deg": 10.4, "lower_grain's_directions": {"x": "[001]", "y": "[5-60]"}, "r²SCAN_lattice_constants_A": [3.845, 3.845, 3.845], "in_series": ["symmetric tilt about [001], at 79.6° (the tilt angle, which is 0° on (100))"]}, "boundary_energy_J_m2": {"r²SCAN": 1.447, "PBEsol": 1.535, "RPBE": 1.312}, "work_of_separation_J_m2": {"r²SCAN": 5.06, "PBEsol": 5.41, "RPBE": 4.12}, "agreement": "The methods agree on the sign of the boundary's energy, and span 15% of r²SCAN's value. The methods agree on the sign of the work of separation, and span 25% of r²SCAN's value.", "r²SCAN_plain_faces": {"about": "r²SCAN relaxed the perfect crystal's slab, 14 Å thick or more and in its smallest repeat, at the flat cut on this plane that the potential found weakest. Where the grains' planes differ, it's the mean of their two slabs. The work to those faces is the work of that cleaving less the boundary's energy.", "work_of_cleaving_the_perfect_crystal_J_m2": 6.42, "work_of_separation_to_those_faces_J_m2": 4.98}, "r²SCAN_form": {"about": "A bond joins atoms within 3.28 Å. An atom is disturbed if its nearest shells, of twelve or more atoms, lie, as a root mean square, over a tenth of the shortest bond from their places in either grain. A hole's radius is the distance from its middle to the nearest nucleus. Counts are for one boundary.", "excess_volume_A3_per_A2": 0.24, "repeat_in_coincidence_cells": 2, "repeat's_area_A2": 115.5, "the_boundary's_plane_is": "no mirror or glide plane", "disturbed_atoms_per_nm2": 19.1, "net_bonds_missing_per_nm2": 13.9, "bonds_cut_in_separation_per_nm2": 50.2, "shortest_distances_A": {"bicrystal": {"Ir–Ir": 2.41}, "bulk": {"Ir–Ir": 2.72}}, "roomiest_hole's_radius_A": {"bicrystal": 2.13, "bulk": 1.92}}, "r²SCAN_sites": {"about": "The 12 most disturbed of the boundary's unlike sites, and then the bulk's.", "columns": ["element", "height_over_the_boundary_A", "in_each_repeat", "bonds", "shortest_bond_A", "mean_bond_A", "voronoi_volume_A3", "bader_charge_e"], "rows": [["Ir", 0.07, 1, 9, 2.41, 2.73, 16.6, 0.02], ["Ir", 0.07, 1, 8, 2.41, 2.64, 15.9, -0.01], ["Ir", 0.81, 1, 10, 2.67, 2.77, 17.1, -0.04], ["Ir", -2.18, 1, 10, 2.6, 2.67, 15.0, -0.02], ["Ir", -2.24, 1, 10, 2.51, 2.65, 14.5, -0.02], ["Ir", 1.38, 1, 11, 2.49, 2.69, 14.2, -0.01], ["Ir", -1.1, 1, 10, 2.49, 2.69, 15.3, -0.01], ["Ir", -1.11, 1, 11, 2.49, 2.68, 14.2, -0.02], ["Ir", 2.36, 1, 11, 2.63, 2.7, 14.5, -0.01], ["Ir", 1.39, 1, 10, 2.49, 2.62, 14.1, -0.01], ["Ir", -1.67, 1, 10, 2.55, 2.74, 16.0, -0.01], ["Ir", 2.42, 1, 11, 2.54, 2.68, 14.2, -0.01], ["Ir", "bulk", null, 12, 2.72, 2.72, 14.2, 0.0]]}, "r²SCAN_other_forms": [{"repeat_in_coincidence_cells": 2, "boundary_energy_J_m2": 1.463, "excess_volume_A3_per_A2": 0.23}, {"repeat_in_coincidence_cells": 2, "boundary_energy_J_m2": 1.47, "excess_volume_A3_per_A2": 0.23}], "r²SCAN_structure": {"about": "The relaxed bicrystal, in Cartesian Å. One boundary lies at z = 12.18, and the other at about 0.", "cell": [[7.69, 0.0, 0.0], [-1.922, 15.015, 0.0], [0.0, 0.0, 24.367]], "atoms": ["Ir 1.78 8.21 0.07", "Ir 4.17 8.53 0.07", "Ir 6.73 5.37 0.09", "Ir 6.73 2.47 0.12", "Ir 2.88 2.48 0.12", "Ir 0.96 14.76 0.13", "Ir 4.81 14.74 0.13", "Ir 0.96 12.04 0.13", "Ir 4.81 12.05 0.13", "Ir 2.87 5.32 0.17", "Ir -0.93 8.12 0.81", "Ir 2.89 10.67 1.38", "Ir -0.94 10.74 1.39", "Ir -0.95 13.38 1.46", "Ir 2.89 13.36 1.46", "Ir 0.96 1.08 1.49", "Ir 4.81 1.06 1.49", "Ir 4.81 3.85 1.52", "Ir 0.95 3.85 1.52", "Ir 4.81 6.56 1.82", "Ir 0.95 6.54 1.89", "Ir 0.95 9.19 2.36", "Ir 4.85 9.21 2.42", "Ir 0.97 11.90 2.75", "Ir 4.81 11.91 2.75", "Ir 0.97 14.64 2.83", "Ir 4.81 14.64 2.83", "Ir 6.73 2.36 2.86", "Ir 2.89 2.36 2.87", "Ir 2.90 5.09 3.01", "Ir 6.72 5.05 3.06", "Ir -0.95 7.74 3.53", "Ir 2.89 7.75 3.53", "Ir 2.89 10.43 3.95", "Ir -0.95 10.44 3.97", "Ir 2.89 13.16 4.13", "Ir -0.96 13.16 4.13", "Ir 0.97 0.87 4.20", "Ir 4.81 0.87 4.20", "Ir 0.96 3.59 4.32", "Ir 4.81 3.58 4.32", "Ir 0.98 6.27 4.61", "Ir 4.81 6.26 4.61", "Ir 0.97 8.97 5.07", "Ir 4.81 8.97 5.08", "Ir 0.97 11.68 5.41", "Ir 4.81 11.68 5.41", "Ir 4.81 14.40 5.53", "Ir 0.97 14.40 5.53", "Ir 2.88 2.10 5.61", "Ir 6.73 2.11 5.61", "Ir 2.89 4.81 5.79", "Ir 6.73 4.81 5.79", "Ir -0.96 7.51 6.20", "Ir 2.89 7.51 6.22", "Ir 2.89 10.21 6.63", "Ir -0.95 10.21 6.65", "Ir -0.96 12.91 6.83", "Ir 2.89 12.91 6.83", "Ir 4.81 0.62 6.91", "Ir 0.96 0.62 6.92", "Ir 4.80 3.34 7.04", "Ir 0.97 3.34 7.04", "Ir 0.96 6.05 7.32", "Ir 4.81 6.05 7.34", "Ir 4.82 8.74 7.79", "Ir 0.96 8.74 7.80", "Ir 0.98 11.42 8.13", "Ir 4.80 11.42 8.13", "Ir 0.96 14.14 8.24", "Ir 4.81 14.14 8.24", "Ir 6.73 1.86 8.31", "Ir 2.89 1.86 8.31", "Ir 2.89 4.59 8.47", "Ir 6.73 4.59 8.48", "Ir 2.89 7.28 8.91", "Ir 6.73 7.28 8.94", "Ir -0.94 9.94 9.40", "Ir 2.89 9.93 9.40", "Ir -0.96 12.65 9.57", "Ir 2.89 12.66 9.57", "Ir 4.81 0.38 9.61", "Ir 0.96 0.38 9.61", "Ir 0.96 3.12 9.70", "Ir 4.82 3.12 9.70", "Ir 0.93 5.78 9.94", "Ir 4.84 5.81 10.01", "Ir 4.83 8.47 10.52", "Ir 0.97 8.44 10.56", "Ir 4.82 11.16 10.92", "Ir 0.96 11.15 10.93", "Ir 0.96 13.95 10.95", "Ir 4.81 13.96 10.95", "Ir 6.72 1.67 10.97", "Ir 2.88 1.67 10.97", "Ir 2.89 4.38 11.07", "Ir 6.73 4.37 11.08", "Ir 3.98 6.80 12.25", "Ir 1.60 6.49 12.25", "Ir -0.96 9.65 12.28", "Ir -0.96 12.55 12.31", "Ir 2.89 12.53 12.31", "Ir 4.81 0.26 12.31", "Ir 0.96 0.27 12.31", "Ir 4.80 2.97 12.31", "Ir 0.95 2.97 12.31", "Ir 2.89 9.69 12.35", "Ir 6.70 6.90 12.99", "Ir 2.87 4.34 13.56", "Ir 6.71 4.28 13.57", "Ir 6.72 1.64 13.64", "Ir 2.88 1.66 13.65", "Ir 0.96 13.96 13.67", "Ir 4.81 13.94 13.67", "Ir 0.96 11.16 13.70", "Ir 4.82 11.17 13.71", "Ir 0.96 8.45 14.01", "Ir 4.81 8.48 14.07", "Ir 4.81 5.82 14.55", "Ir 0.91 5.80 14.61", "Ir 4.80 3.11 14.93", "Ir 0.96 3.11 14.93", "Ir 4.80 0.37 15.01", "Ir 0.96 0.37 15.01", "Ir -0.96 12.66 15.05", "Ir 2.88 12.65 15.05", "Ir 2.87 9.93 15.19", "Ir -0.96 9.96 15.24", "Ir 6.72 7.28 15.71", "Ir 2.88 7.27 15.72", "Ir 2.87 4.59 16.14", "Ir 6.72 4.57 16.15", "Ir 2.88 1.86 16.31", "Ir 6.72 1.85 16.32", "Ir 4.80 14.14 16.39", "Ir 0.96 14.14 16.39", "Ir 4.81 11.43 16.50", "Ir 0.96 11.43 16.51", "Ir 4.79 8.75 16.80", "Ir 0.96 8.75 16.80", "Ir 4.80 6.05 17.25", "Ir 0.95 6.05 17.26", "Ir 4.80 3.34 17.59", "Ir 0.95 3.34 17.59", "Ir 0.96 0.61 17.71", "Ir 4.80 0.61 17.71", "Ir 2.88 12.91 17.79", "Ir -0.97 12.91 17.80", "Ir 2.88 10.20 17.97", "Ir -0.96 10.20 17.98", "Ir 6.72 7.51 18.39", "Ir 2.88 7.50 18.40", "Ir 2.88 4.81 18.82", "Ir 6.72 4.81 18.83", "Ir 6.72 2.10 19.01", "Ir 2.88 2.10 19.01", "Ir 0.95 14.40 19.10", "Ir 4.80 14.40 19.10", "Ir 0.97 11.67 19.22", "Ir 4.79 11.67 19.22", "Ir 4.81 8.97 19.50", "Ir 0.96 8.97 19.52", "Ir 0.95 6.28 19.98", "Ir 4.80 6.27 19.98", "Ir 4.79 3.59 20.31", "Ir 0.96 3.60 20.31", "Ir 4.80 0.87 20.42", "Ir 0.96 0.87 20.42", "Ir -0.97 13.16 20.49", "Ir 2.88 13.15 20.50", "Ir 2.88 10.43 20.66", "Ir -0.96 10.42 20.66", "Ir 2.88 7.73 21.09", "Ir -0.97 7.74 21.12", "Ir 6.71 5.08 21.58", "Ir 2.88 5.09 21.59", "Ir 6.72 2.36 21.75", "Ir 2.88 2.36 21.75", "Ir 0.96 14.64 21.80", "Ir 4.80 14.64 21.80", "Ir 4.81 11.90 21.89", "Ir 0.95 11.89 21.89", "Ir 4.83 9.24 22.12", "Ir 0.93 9.21 22.19", "Ir 0.94 6.55 22.70", "Ir 4.79 6.57 22.75", "Ir 0.95 3.85 23.11", "Ir 4.81 3.86 23.11", "Ir 4.81 1.06 23.13", "Ir 0.96 1.06 23.13", "Ir -0.96 13.35 23.15", "Ir 2.88 13.35 23.16", "Ir 2.88 10.63 23.26", "Ir -0.96 10.64 23.26"]}, "notes_on_the_results": {"doubts": ["With all its atoms free, the cleaved cell's thin grains or its second boundary changed, and r²SCAN's work of separation was 5.00 J/m². So the half of it around that boundary was held, which can leave the work a few per cent high.", "On the final mesh the cleaved cell has a force of 0.8 eV/Å left, counting its held atoms."]}, "run_times": ["search for the boundary's low forms, on the learned potential NEP89 (in LAMMPS) and the learned potential PET-MAD, 4 runs: 1,029 to 1,413 s each on 16 vCPUs (AMD EPYC, Intel Xeon).", "r²SCAN relaxation of the bulk, in our DFT code (1 atoms): 14 s on 16 vCPUs (AMD EPYC).", "r²SCAN relaxation of one form of the boundary, with single points of it and of the perfect crystal, in our DFT code, 5 runs (194 to 196 atoms): 769 to 1,834 s each on 32 vCPUs (AMD EPYC, Intel Xeon).", "r²SCAN relaxation of one form of the boundary, with single points of it and of the perfect crystal, in our DFT code, 3 runs (96 to 98 atoms): 671 to 966 s each on 16 vCPUs (AMD EPYC).", "r²SCAN single points of the bicrystal and the perfect crystal, in our DFT code, in which at least one calculation stopped for want of memory: 2,755 s on 32 vCPUs (AMD EPYC).", "r²SCAN single points of the bicrystal and the perfect crystal, in our DFT code (194 atoms): 5,446 s on 32 vCPUs (Intel Xeon).", "search for the weakest cut, on the learned potential PET-MAD, 2 runs (194 atoms): 243 to 368 s each on 16 vCPUs (AMD EPYC).", "r²SCAN relaxation and single point of the cleaved cell, in our DFT code, in which at least one calculation stopped for want of memory, 4 runs (194 atoms): 1,354 to 1,985 s each on 32 vCPUs (AMD EPYC, Intel Xeon).", "r²SCAN relaxation and single point of the cleaved cell, in our DFT code (194 atoms): 5,563 s on 32 vCPUs (Intel Xeon).", "r²SCAN relaxation and single point of the cleaved cell, in our DFT code, 4 runs (57 to 194 atoms): 87 to 467 s each on one H100.", "PBEsol relaxation of the bulk, in our DFT code (1 atoms): 16 s on 16 vCPUs (AMD EPYC).", "PBEsol single points of the bicrystal and the perfect crystal, in our DFT code (194 atoms): 73 s on one H100.", "PBEsol single point of the cleaved cell, in our DFT code (194 atoms): 51 s on one H100.", "RPBE relaxation of the bulk, in our DFT code (1 atoms): 12 s on 16 vCPUs (AMD EPYC).", "RPBE single points of the bicrystal and the perfect crystal, in our DFT code (194 atoms): 77 s on one H100.", "RPBE single point of the cleaved cell, in our DFT code (194 atoms): 54 s on one H100.", "r²SCAN single points of the bicrystal and the perfect crystal, in our DFT code, 2 runs (194 atoms): 100 to 101 s each on one H100.", "search for the perfect crystal's weakest flat cut, on the learned potential PET-MAD (57 atoms): 29 s on 8 vCPUs (AMD EPYC)."]}